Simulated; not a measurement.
{"formula": "NaSr3RuO6", "space_group": "R-3c", "property": "lattice thermal conductivity", "of": {"temperature_K": 300}, "method": {"name": "the phonons' Boltzmann equation with three-phonon, four-phonon and isotope scattering but none by spins, and wave-like tunnelling between branches, on forces from r²SCAN", "program": "The DFT code, phono3py 4.13 and FourPhonon 1.3, with our own scripts for the force constants", "known_error": "In our test of r²SCAN near 300 K on 44 crystals that are bonded in three dimensions, it lay typically 13% above single crystals' measured values and 50% above polycrystals', and one in ten was off by a factor of 2. None of those was a metal or a magnet, or held hydrogen."}, "notes": ["The conductivity is a mean over directions, for the perfect lattice as it is at 0 K, whether or not that survives to this temperature.", "The force constants were fitted to the forces in 64 randomly displaced supercells, with Born charges found by perturbation theory with PBEsol+U, on the crystal as relaxed in that, with a U of 3.5 eV on Ru.", "The forces are those of the antiferromagnetic state that was calculated, at 0 K. Heat that the spins carry is left out, and so is their scattering of phonons. That scattering would lower the lattice's part, above all where the spins are disordered. In our test at 300 K, MnF₂, MnO and MnTe, and NiO and Fe₂O₃ with a U, came out at 0.7 to 1.4 times their measured conductivities, but Cr₂O₃ at 3.4 times.", "The strongest bonds set the cubic forces' share, which says little of a loosely held atom.", "The carriers' medians are weighted by the heat that each mode carries, and that of the free path needn't be the product of the other two. These medians follow whichever modes still carry the heat, so more scattering can raise them.", "Branches are counted from the lowest at each wavevector.", "The phonons' mesh has 375 wavevectors, and a listed mode's share of the heat is that of all its equivalent wavevectors together. The modes nearest Γ also stand for the longer waves that the mesh misses, so their shares, and those of the lowest frequencies, depend on the mesh.", "Tunnelling between branches is in the conductivity, and is left out of the shares of the heat and of the medians.", "The heat capacity and the diffusivity too are the vibrations' alone.", "Wavevectors q are in the reciprocal axes of the conventional cell.", "The remaining notes are on the crystal's structure and ground state.", "r²SCAN can choose the wrong magnetic order, or give one to a crystal that really has none."], "caution": "The crystal's structure or ground state is in some doubt; see the notes after the results.", "structure": {"cell": {"a": 9.632, "c": 11.511}, "sites": [["Na", "6a", 0, 0, 0.25], ["Sr", "18e", 0.3581, 0, 0.25], ["Ru", "6b", 0, 0, 0], ["O", "36f", 0.0229, 0.1774, 0.4005]], "relaxed_in": "r²SCAN", "starting_structure": "a measured one from the Crystallography Open Database"}, "values": {"conductivity_W_per_m_K": 5.0, "conductivity_by_axis_W_per_m_K": {"a": 4.8, "b": 4.8, "c": 5.2}, "isotopically_pure_conductivity_W_per_m_K": 5.0, "conductivity_in_100_nm_grains_W_per_m_K": 3.5, "conductivity_by_axis_within_one_100_nm_grain_W_per_m_K": {"a": 3.5, "b": 3.5, "c": 3.6}, "frequency_below_which_heat_is_carried_in_100_nm_grains_cm-1": {"50%": 80, "90%": 192}, "percent_of_heat_by_the_lowest_three_branches_in_100_nm_grains": 64, "lattice_thermal_diffusivity_mm2_per_s": 2.0, "isochoric_heat_capacity_MJ_per_m3_K": 2.45, "heat_carriers": {"median_free_path_nm": 34, "median_speed_km_per_s": 3.1, "median_lifetime_ps": 8.7, "percent_of_heat_capacity_that_carries_half_the_heat": 0.79}, "frequency_below_which_heat_is_carried_cm-1": {"50%": 64, "90%": 168}, "percent_of_heat_by_frequency_cm-1": {"0 to 50": 35, "50 to 75": 23, "75 to 100": 19, "100 to 125": 6, "125 to 150": 5, "150 to 175": 5, "175 to 200": 2, "200 to 225": 1, "225 to 250": 1, "over 250": 5}, "percent_of_heat_by_branch": {"1": 21, "2": 25, "3": 28, "4": 3, "5": 1, "6": 1, "7 to 66": 21}, "modes_that_carry_the_most_heat": [{"branch": 3, "at": "q = (1/5, 0, 0)", "equivalent_wavevectors": 6, "frequency_cm-1": 47, "speed_km_per_s": 5.8, "lifetime_ps": 21, "percent_of_heat": 6.4}, {"branch": 3, "at": "q = (0, 0, 1/5)", "equivalent_wavevectors": 2, "frequency_cm-1": 35, "speed_km_per_s": 5.8, "lifetime_ps": 58, "percent_of_heat": 4.3}, {"branch": 3, "at": "q = (1/5, 0, 1/5)", "equivalent_wavevectors": 6, "frequency_cm-1": 57, "speed_km_per_s": 5.5, "lifetime_ps": 15, "percent_of_heat": 3.4}, {"branch": 1, "at": "q = (1/5, 0, 0)", "equivalent_wavevectors": 6, "frequency_cm-1": 26, "speed_km_per_s": 3.2, "lifetime_ps": 34, "percent_of_heat": 3.3}, {"branch": 3, "at": "q = (0, 1/5, 1/5)", "equivalent_wavevectors": 6, "frequency_cm-1": 58, "speed_km_per_s": 5.6, "lifetime_ps": 13, "percent_of_heat": 3.0}, {"branch": 2, "at": "q = (0, 1/5, 1/5)", "equivalent_wavevectors": 6, "frequency_cm-1": 34, "speed_km_per_s": 3.4, "lifetime_ps": 35, "percent_of_heat": 2.9}, {"branch": 2, "at": "q = (1/5, 0, 1/5)", "equivalent_wavevectors": 6, "frequency_cm-1": 34, "speed_km_per_s": 3.4, "lifetime_ps": 34, "percent_of_heat": 2.9}, {"branch": 2, "at": "q = (1/5, 0, 0)", "equivalent_wavevectors": 6, "frequency_cm-1": 27, "speed_km_per_s": 3.3, "lifetime_ps": 25, "percent_of_heat": 2.5}], "heat_capacity_weighted_anharmonic_linewidth_percent_of_frequency": 1.7, "cubic_forces_at_classical_thermal_displacements_percent_of_harmonic": 16, "four_phonon_percent_of_heat_carrying_phonons_scattering": 5, "tunnelling_percent_of_conductivity": 7}, "ground_state": {"method": "r²SCAN", "program": "dft", "energy_above_hull_meV_per_atom": 0, "magnetic_order": "antiferromagnetic"}, "notes_on_the_results": {"notes": ["The conductivity would be 5% higher without four-phonon scattering, and unchanged in the relaxation-time approximation.", "Our own correction for the longest sound waves, which phono3py's mesh samples poorly, gives 13% of the conductivity.", "The grains' walls are taken to scatter every phonon. The conductivity in grains includes 0.35 W/(m K) of tunnelling, which was calculated again with the walls' scattering added to the modes' widths. The values by axis within one grain include tunnelling.", "Tunnelling isn't calculated again for the mean values without four-phonon scattering and with one isotope of each element, but is held at 0.35 W/(m K).", "By the fitted force constants, the lowest optical mode at Γ is 109 cm⁻¹, moving the atoms mostly perpendicular to c, with 93% of its kinetic energy on Sr; and the lowest mode of the waves that double the cell, at q = (1/2, 0, 1/2), is 77 cm⁻¹, moving the atoms mostly perpendicular to c, with 65% of its kinetic energy on Sr, 15% on Ru and 15% on O. A mode can be low because its atoms are heavy, so these shares needn't show which atom is held most loosely.", "A separate calculation of its harmonic spectrum, by frozen waves, found no imaginary mode at its own wavevectors.", "The remaining notes are on the crystal's structure and ground state.", "Without a U, the gap in r²SCAN of a compound with moments on an open d shell can be several times too narrow.", "The ground state leaves out spin–orbit coupling, which is strong on Ru, and can change or remove the moments, and with them the order and any gap."]}, "run_times": {"this_property": ["Drawing of randomly displaced supercells: 4 s on 4 vCPUs (Intel Xeon).", "r²SCAN single point, 68 runs (spin-polarised): from 20 s (88 atoms, 4 k-points) to 86 s (110 atoms, 9 k-points) on 16 vCPUs (AMD EPYC), summing to 46 min.", "PBEsol+U single point (22 atoms, 32 k-points, spin-polarised): 11 s on 4 vCPUs (AMD EPYC).", "PBEsol+U single point (22 atoms, 128 k-points, spin-polarised): 14 s on 16 vCPUs (AMD EPYC).", "PBEsol+U relaxation (22 atoms, 32 k-points, spin-polarised, 6 steps): 11 s on 16 vCPUs (AMD EPYC).", "PBEsol+U single point with band energies, 2 runs (22 atoms, 128 k-points, spin-polarised): 17 s (bands at 56 k-points) and 17 s (bands at 36 k-points) on 16 vCPUs (AMD EPYC).", "PBEsol+U DFPT permittivity and Born charges with their ground state (22 atoms, 54 k-points, further k-points of its own for the field's response, spin-polarised): 52 s on 16 vCPUs (AMD EPYC).", "phono3py and FourPhonon, phonon Boltzmann transport with three-phonon scattering and randomly sampled four-phonon processes, after a fit of force constants to given forces (22 atoms, 375 three-phonon q-points): 7.8 min on 16 vCPUs (AMD EPYC).", "Together these used 15 vCPU-hours."]}}